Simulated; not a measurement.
{"formula": "NaNdS2", "space_group": "R-3m", "property": "Seebeck coefficient against doping and temperature", "of": {"carriers": "holes"}, "method": {"name": "Boltzmann equation at a constant relaxation time, on HSE06's bands without spin–orbit coupling, as our own script fitted them to its levels and r²SCAN's", "program": "Our DFT code and BoltzTraP2 26.3.1", "known_error": "In our only tests with gaps over 1 eV in r²SCAN, on three oxides and TiCoSb, whose gaps reach 2.2 eV, it fell short of all 14 measured coefficients, typically by a third. Those tests were with spin–orbit coupling."}, "notes": ["BoltzTraP2 interpolated the bands from 329 k-points that symmetry leaves distinct, and misses further points near the edges by about 1 meV.", "Each mass is that of one parabolic band with as many holes and the same conductivity or Seebeck coefficient.", "The values without an axis are for grains of all orientations side by side.", "While one sign of carrier conducts, the coefficient depends on how the relaxation time changes with energy, and not on its length. The second set of values has scattering in proportion to the density of states, which in doped crystals missed measurements by more, nearly always falling short, and sometimes had the wrong sign.", "Doping only moves the Fermi level in the static crystal's bands, which is crude at 10²¹ per cm³. Phonon drag and polarons are left out, and whether the crystal can be so doped or so heated isn't calculated.", "The remaining notes are on the crystal's structure and ground state.", "Nd is calculated as trivalent, with its 4f electrons held in the core, so their moment and levels are left out. Its PAW file is pslibrary's, regenerated with an added f projector that was set by agreement with VASP.", "The gap in r²SCAN is usually too narrow, but the 4f levels that are left out, above all Pr's and Tb's, can really lie inside a wide gap, and make the real one narrower still."], "caution": "Some of these results are doubtful; see the notes after them.", "values": {"net_doping_per_cm3": [1e+18, 1e+19, 1e+20, 1e+21], "seebeck_coefficient_microvolt_per_K": {"300 K": [648, 450, 254, 88], "600 K": [732, 534, 337, 155], "900 K": [785, 586, 389, 200]}, "seebeck_coefficient_with_scattering_by_density_of_states_microvolt_per_K": {"300 K": [620, 422, 227, 57], "600 K": [691, 493, 296, 111], "900 K": [735, 537, 339, 149]}, "seebeck_coefficient_by_axis_microvolt_per_K": {"a": {"300 K": [677, 479, 283, 106], "600 K": [761, 563, 365, 175], "900 K": [808, 610, 412, 218]}, "c": {"300 K": [625, 427, 229, 59], "600 K": [694, 496, 299, 116], "900 K": [742, 543, 346, 158]}}, "conductivity_over_relaxation_time_1e18_per_ohm_m_s": {"300 K": [0.021, 0.21, 2.1, 20], "600 K": [0.02, 0.2, 2.0, 19], "900 K": [0.019, 0.19, 1.9, 18]}, "conductivity_over_relaxation_time_by_axis_1e18_per_ohm_m_s": {"a": {"300 K": [0.014, 0.14, 1.4, 18], "600 K": [0.017, 0.17, 1.7, 19], "900 K": [0.018, 0.18, 1.8, 19]}, "c": {"300 K": [0.034, 0.34, 3.3, 23], "600 K": [0.025, 0.25, 2.5, 20], "900 K": [0.02, 0.2, 1.9, 16]}}, "fermi_level_below_the_valence_band_top_eV": {"300 K": [-0.14, -0.08, -0.01, 0.1], "600 K": [-0.32, -0.2, -0.08, 0.08], "900 K": [-0.53, -0.35, -0.17, 0.04]}, "conductivity_mass_in_electron_masses": {"300 K": [1.4, 1.4, 1.4, 1.4], "600 K": [1.4, 1.4, 1.4, 1.5], "900 K": [1.5, 1.5, 1.5, 1.6]}, "seebeck_mass_in_electron_masses": {"300 K": [3.3, 3.3, 3.3, 3.1], "600 K": [3.2, 3.2, 3.2, 3.2], "900 K": [3.2, 3.2, 3.2, 3.2]}, "highest_power_factor_over_relaxation_time_1e10_W_per_m_K2_s": {"300 K": 17, "600 K": 46, "900 K": 72}, "doping_at_that_power_factor_per_cm3": {"300 K": 4e+20, "600 K": 1e+21, "900 K": 1e+21}, "seebeck_coefficient_at_that_power_factor_microvolt_per_K": {"300 K": 150, "600 K": 155, "900 K": 200}, "gap_of_these_bands_eV": 3.07}, "structure": {"cell": {"a": 4.123, "c": 19.941}, "sites": [["Na", "3a", 0, 0, 0], ["Nd", "3b", 0, 0, 0.5], ["S", "6c", 0, 0, 0.2452]], "relaxed_in": "r²SCAN", "starting_structure": "a calculated one from the Materials Project"}, "ground_state": {"method": "r²SCAN", "program": "our DFT code", "energy_above_hull_meV_per_atom": 0, "magnetic_order_without_4f_moments": "none"}, "notes_on_the_results": {"notes": ["The bands are r²SCAN's, corrected by a fit to HSE06's own levels at 58 k-points. Near the edges the fit misses a point that is left out of it by about 1 meV, on average.", "The bands have a gap of 3.07 eV, against a gap of 2.53 eV in r²SCAN. The 4f electrons of Nd are held in the core. That leaves out their moments, which would scatter the carriers, and their levels, which may lie in the gap and trap them.", "Within 0.3 eV of their top, the valence bands have maxima at a point near k = (0.06, 0.06, 0) (one valley) and at Γ (one valley, shared by 2 bands, 0.02 eV lower). Here k is in the reciprocal axes of the conventional cell. Valleys with a barrier of under 15 meV between them count as one.", "These bands leave out spin–orbit coupling, which our DFT code can't give with the PAW files that we made to hold 4f in the core. It would change the coefficient wherever it splits or moves a band's edge. In VASP's r²SCAN, the bands have a gap of 2.51 eV with it, and a gap of 2.55 eV without.", "The highest power factor is sought among the dopings of 10¹⁷ to 10²¹ per cm³ that give the coefficient the carriers' own sign, and leave the Fermi level within 0.5 eV of the gap. At 600 and 900 K it is still rising at one of those limits.", "The remaining notes are on the crystal's structure and ground state.", "Only estimates put some other structures of this formula higher, so one may still be lower. They rest partly on a stored DFT result in VASP's r²SCAN, shifted by a fit to the scale of our DFT code's r²SCAN, and partly on a structure that a learned potential relaxed, and DFT didn't."]}, "run_times": {"this_property": ["Our DFT code, r²SCAN single point with band energies, 5 runs (4 atoms, 108 k-points): from 5 s (bands at 10 k-points) to 10 s (bands at 179 k-points) on 4 vCPUs (Intel Xeon), summing to 36 s.", "Gaussian-process model of a hybrid's correction to the bands, 3 runs: 1 to 2 s each on 4 vCPUs (AMD EPYC), summing to 4 s.", "Our DFT code, HSE06 single point with band energies, 2 runs (4 atoms, 64 k-points, light settings): 59 s (bands at 20 k-points) and 89 s (bands at 28 k-points) on 16 vCPUs (Intel Xeon).", "BoltzTraP2, band interpolation and Boltzmann transport (4 atoms, 4 bands, 329 irreducible k-points): 7 s on 4 vCPUs (AMD EPYC).", "BoltzTraP2, band interpolation and search for valleys (4 atoms, 4 bands, 329 irreducible k-points): 5 s on 4 vCPUs (AMD EPYC).", "Together these used 43 vCPU-minutes."]}}